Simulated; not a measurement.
{"formula": "CdZn3O4", "space_group": "Pmn2_1", "property": "Seebeck coefficient against doping and temperature", "of": {"carriers": "holes"}, "method": {"name": "Boltzmann equation at a constant relaxation time, on HSE06's bands with spin–orbit coupling, as our own script fitted them to its levels and r²SCAN's", "program": "The DFT code and BoltzTraP2 26.3.1", "known_error": "In our tests on 16 doped crystals with gaps under 1 eV in r²SCAN, it missed 66 measured coefficients by 20 μV/K in the median, and nine in ten by under 70."}, "notes": ["BoltzTraP2 interpolated the bands from 104 k-points that symmetry leaves distinct, and misses further points near the edges by about 2 meV.", "Each mass is that of one parabolic band with as many holes and the same conductivity or Seebeck coefficient.", "The values without an axis are for grains of all orientations side by side.", "While one sign of carrier conducts, the coefficient depends on how the relaxation time changes with energy, and not on its length. The second set of values has scattering in proportion to the density of states, which in doped crystals missed measurements by more, nearly always falling short, and sometimes had the wrong sign.", "Doping only moves the Fermi level in the static crystal's bands, which is crude at 10²¹ per cm³. Phonon drag and polarons are left out, and whether the crystal can be so doped or so heated isn't calculated.", "The remaining notes are on the crystal's structure and ground state.", "The gap of an oxide of Zn, Cd, In or tetravalent Sn in r²SCAN is often half the real one."], "caution": "The crystal's structure or ground state is in some doubt; see the notes after the results.", "structure": {"cell": {"a": 6.657, "b": 5.757, "c": 5.338}, "sites": [["Cd", "2a", 0, 0.1637, 0], ["Zn", "2a", 0, 0.8226, 0.4986], ["Zn", "4b", 0.2486, 0.3361, 0.5005], ["O", "2a", 0, 0.1585, 0.583], ["O", "2a", 0, 0.8025, 0.129], ["O", "4b", 0.2325, 0.6545, 0.6319]], "relaxed_in": "r²SCAN", "starting_structure": "a calculated one from the Alexandria database"}, "values": {"net_doping_per_cm3": [1e+18, 1e+19, 1e+20, 1e+21], "seebeck_coefficient_microvolt_per_K": {"300 K": [622, 425, 236, 95], "600 K": [732, 534, 339, 164], "900 K": [791, 593, 396, 208]}, "seebeck_coefficient_with_scattering_by_density_of_states_microvolt_per_K": {"300 K": [533, 338, 166, 53], "600 K": [655, 457, 265, 110], "900 K": [721, 523, 328, 151]}, "seebeck_coefficient_by_axis_microvolt_per_K": {"a": {"300 K": [605, 409, 225, 93], "600 K": [723, 525, 331, 159], "900 K": [783, 585, 388, 201]}, "b": {"300 K": [629, 431, 238, 92], "600 K": [730, 532, 336, 161], "900 K": [788, 590, 393, 205]}, "c": {"300 K": [640, 443, 252, 102], "600 K": [748, 550, 354, 174], "900 K": [805, 607, 409, 219]}}, "conductivity_over_relaxation_time_1e18_per_ohm_m_s": {"300 K": [0.015, 0.15, 1.5, 14], "600 K": [0.014, 0.14, 1.4, 14], "900 K": [0.014, 0.14, 1.3, 13]}, "conductivity_over_relaxation_time_by_axis_1e18_per_ohm_m_s": {"a": {"300 K": [0.018, 0.18, 1.7, 15], "600 K": [0.016, 0.15, 1.5, 14], "900 K": [0.014, 0.14, 1.4, 14]}, "b": {"300 K": [0.016, 0.16, 1.6, 15], "600 K": [0.015, 0.15, 1.5, 14], "900 K": [0.014, 0.14, 1.4, 14]}, "c": {"300 K": [0.011, 0.11, 1.1, 12], "600 K": [0.012, 0.12, 1.2, 12], "900 K": [0.012, 0.12, 1.2, 12]}}, "fermi_level_below_the_valence_band_top_eV": {"300 K": [-0.11, -0.05, 0.01, 0.13], "600 K": [-0.3, -0.18, -0.05, 0.1], "900 K": [-0.5, -0.32, -0.14, 0.06]}, "conductivity_mass_in_electron_masses": {"300 K": [1.9, 1.9, 1.9, 2.1], "600 K": [2.0, 2.0, 2.0, 2.1], "900 K": [2.1, 2.1, 2.1, 2.1]}, "seebeck_mass_in_electron_masses": {"300 K": [2.7, 2.7, 2.8, 3.4], "600 K": [3.2, 3.2, 3.2, 3.5], "900 K": [3.3, 3.3, 3.4, 3.4]}, "highest_power_factor_over_relaxation_time_1e10_W_per_m_K2_s": {"300 K": 12, "600 K": 37, "900 K": 57}, "doping_at_that_power_factor_per_cm3": {"300 K": 1e+21, "600 K": 1e+21, "900 K": 1e+21}, "seebeck_coefficient_at_that_power_factor_microvolt_per_K": {"300 K": 95, "600 K": 164, "900 K": 208}, "with_a_coefficient_of_at_least_100_microvolt_per_K": {"highest_power_factor_over_relaxation_time_1e10_W_per_m_K2_s": {"300 K": 12}, "doping_at_that_power_factor_per_cm3": {"300 K": 9e+20}, "seebeck_coefficient_at_that_power_factor_microvolt_per_K": {"300 K": 100}}, "gap_of_these_bands_eV": 1.98}, "ground_state": {"method": "r²SCAN", "program": "dft", "energy_above_hull_meV_per_atom": 25, "magnetic_order": "none"}, "notes_on_the_results": {"notes": ["The bands are r²SCAN's, corrected by a fit to HSE06's own levels at 38 k-points. Near the edges the fit misses a point that is left out of it by about 2 meV, on average.", "The bands have a gap of 1.98 eV, against a gap of 0.77 eV in r²SCAN with spin–orbit coupling.", "Within 0.3 eV of their top, the valence bands have maxima at Γ (one valley), at Γ (one valley, 0.02 eV lower) and at Γ (one valley, 0.10 eV lower).", "The highest power factor is sought among the dopings of 10¹⁷ to 10²¹ per cm³ that give the coefficient the carriers' own sign, and leave the Fermi level within 0.5 eV of the gap. At 300, 600 and 900 K it is still rising at one of those limits. At 300 K its coefficient is under 100 μV/K in size, so the carriers' own conduction of heat would leave a poor thermoelectric.", "The remaining notes are on the crystal's structure and ground state.", "Learned potentials relaxed some other structures of this formula and put them higher, and DFT didn't calculate them, so one may still be lower."]}, "run_times": {"this_property": ["r²SCAN+SOC single point with band energies, 5 runs (16 atoms, 96 k-points): from 27 s (bands at 4 k-points) to 50 s (bands at 45 k-points) on 16 vCPUs (AMD EPYC), summing to 3.0 min.", "Gaussian-process model of a hybrid's correction to the bands, 3 runs: 1 s each on 4 vCPUs (AMD EPYC), summing to 3 s.", "HSE06+SOC single point with band energies, 3 runs (16 atoms, 3×3×3 k-mesh, light settings): from 4.2 min to 5.0 min (both of those: bands at 9 k-points) on 16 vCPUs (AMD EPYC), summing to 14 min.", "BoltzTraP2, band interpolation and Boltzmann transport (16 atoms, 20 bands, 104 irreducible k-points): 6 s on 4 vCPUs (AMD EPYC).", "BoltzTraP2, band interpolation and search for valleys (16 atoms, 20 bands, 104 irreducible k-points): 3 s on 4 vCPUs (AMD EPYC).", "Together these used 4.5 vCPU-hours."]}}